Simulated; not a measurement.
{"formula": "Lu3(SeO3)4F", "space_group": "P6_3", "property": "band gap under pressure", "method": {"name": "r²SCAN, from cells of slightly less and more volume with the shape and atoms relaxed, at 0 K", "program": "dft", "known_error": "In our tests of r²SCAN on nine mostly stiff crystals without moments, the gap's dE/d ln V was on average 1.0 eV from the measured one and its dE/dP 7 meV per GPa, though a soft crystal's error per GPa can be many times that."}, "notes": ["The remaining notes are on the crystal's structure and ground state.", "The gap in r²SCAN is typically 20 to 30% too narrow, by our tests."], "caution": "Some of these results are doubtful; see the notes after them.", "values": {"gap_slope_with_pressure_meV_per_GPa": 14.9, "gap_slope_with_log_volume_eV": -0.77, "least_direct_gap_slope_with_log_volume_eV": -0.77, "hydrostatic_bulk_modulus_GPa": 51.7}, "structure": {"cell": {"a": 9.918, "c": 7.051}, "sites": [["Lu", "6c", 0.0694, 0.5262, 0], ["Se", "2b", "1/3", "2/3", 0.5943], ["Se", "6c", 0.1374, 0.2999, 0.2798], ["O", "6c", 0.0812, 0.7231, 0.4442], ["O", "6c", 0.0915, 0.4466, 0.2949], ["O", "6c", 0.1236, 0.7646, 0.0712], ["O", "6c", 0.1585, 0.5428, 0.7015], ["F", "2b", "1/3", "2/3", 0.0308]], "relaxed_in": "r²SCAN", "starting_structure": "a measured one from the Crystallography Open Database"}, "ground_state": {"method": "r²SCAN", "program": "dft", "energy_above_hull_meV_per_atom": 0, "band_gap_eV": 5.19, "magnetic_order": "none"}, "notes_on_the_results": {"notes": ["With 2% less and more volume (steps of 0.02 in ln V), and the shape and atoms relaxed, the pressure changes by +1.08 and −0.98 GPa, which is a bulk modulus of 51.7 GPa. Each 1% of volume changes a by 0.35% and c by 0.30%.", "The r²SCAN gap changes by +15 meV when squeezed and by −16 meV when stretched, so dE/d ln V is −0.77 eV and dE/dP is 14.9 meV per GPa.", "The gap stays direct, so the least direct gap has nearly the same slope.", "A slope of under 1 eV in the volume is within the method's error, so even its sign is unsure."]}, "run_times": {"this_property": ["r²SCAN relaxation in a fixed cell, 5 runs (40 atoms, 96 k-points): from 34 s (4 steps) to 2.6 min (3 steps) on 16 vCPUs, summing to 8.0 min.", "r²SCAN single point with band energies, 3 runs (40 atoms, 36 k-points, bands at 21 k-points): 14 to 23 s each on 16 vCPUs, summing to 60 s.", "Together these used 2.4 vCPU-hours."]}}